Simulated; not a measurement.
{"formula": "Sr2Ni(SeO3)3", "space_group": "P-1", "property": "relaxed structure and formation energy", "method": {"name": "r²SCAN+U (U = 2.4 eV on Ni)", "program": "dft", "known_error": "On oxides and halides with a U in our tests, it missed measured formation enthalpies by 0.03 eV per atom and volumes by 1% on average. Its competing phases and elements may have used any of our builds. Put on one zero, their energies agreed within 0.13 meV per atom in nine of ten, but about one magnetic run in fifty ended in another state."}, "notes": ["A learned potential took the relaxation's first steps, and DFT finished it. No distortion of lower symmetry was looked for, except any that an order of spins or orbitals brings, so the crystal may be unstable against one.", "The hull is built from a list of measured and predicted phases of these elements, in the same method. Most of those were relaxed by a learned potential and then loosely by DFT, which in a few left the potential's cell as it was.", "The energies of the metals with a U, and of O₂, F₂ and Cl₂, each have a shift that is fitted to measured formation enthalpies.", "A label such as Sr1 counts that element's sites, in the structure's order.", "The formation energy is relative to fcc Sr (ferromagnetic in r²SCAN, unlike the real metal; the moments lower that metal by about 8 meV per Sr atom), Ni's fitted energy, trigonal Se and O₂'s fitted energy.", "Our list of phases has no other structure of this formula, so none was compared.", "Its gap is called direct or indirect in the zone of the magnetic cell, which is twice as large as the crystal's primitive cell and folds its bands.", "In our tests on oxides of divalent Mn or Ni, the gap in r²SCAN with a U was mostly too narrow, by up to 1.8 eV.", "r²SCAN+U can choose the wrong magnetic order, or give one to a crystal that really has none."], "values": {"formation_energy_eV_per_atom": -1.798, "energy_above_hull_meV_per_atom": 0, "band_gap_eV": 3.61, "gap_is_direct": false, "least_direct_gap_eV": 3.65, "density_g_per_cm3": 4.54, "volume_Å3_per_atom": 15.0, "magnetic_order": "antiferromagnetic", "kind_of_order_is_decided_in_this_method": true, "net_moment_μB_per_formula_unit": 0.0, "dimensions_of_bonding": 3, "is_polar": false, "nearest_neighbours_Å": {"Se–O": 1.68, "Ni–O": 2.03, "Sr–O": 2.5}, "neighbours": {"Sr1 and Sr2": "8 O at 2.50 to 2.92 Å [1 more O at 3.36 to 3.39 Å]", "Ni": "6 O at 2.03 to 2.21 Å [NiO₆ octahedron, angles 73 to 107°]", "Se1, Se2 and Se3": "3 O at 1.68 to 1.73 Å [SeO₃ trigonal pyramid]", "O1": "1 Se at 1.70 Å and 3 Sr (1 at 2.62, 1 at 2.67 and 1 at 2.69 Å)", "O2 and O8": "1 Se at 1.68 to 1.69 Å and 2 Sr at 2.50 to 2.62 Å", "O3, O4 and O7": "1 Se at 1.71 to 1.73 Å, 1 Ni at 2.09 to 2.21 Å (Se–O–Ni 93 to 114°) and 2 Sr at 2.63 to 2.92 Å", "O5, O6 and O9": "1 Se at 1.69 to 1.71 Å, 1 Ni at 2.03 to 2.06 Å (Se–O–Ni 126 to 139°) and 1 Sr at 2.57 to 2.59 Å"}, "shortest_distances_of_other_pairs_Å": {"Sr–Ni": 3.61}, "lowest_mixture_of_other_formulas": [{"formula": "SrSeO3", "space_group": "P2_1/m", "share_of_atoms": 0.667, "formation_energy_eV_per_atom": -2.141, "structure_is_from": "the Materials Project"}, {"formula": "NiSeO3", "space_group": "C2/c", "share_of_atoms": 0.333, "formation_energy_eV_per_atom": -1.089, "structure_is_from": "the Materials Project"}], "energy_above_that_mixture_meV_per_atom": -8}, "structure": {"cell": {"a": 7.305, "b": 7.622, "c": 8.732, "alpha": 103.06, "beta": 105.59, "gamma": 95.25}, "sites": [["Sr", "2i", 0.1264, 0.4826, 0.3049], ["Sr", "2i", 0.2556, 0.9148, 0.1107], ["Ni", "2i", 0.4046, 0.6648, 0.7468], ["Se", "2i", 0.1375, 0.9165, 0.7043], ["Se", "2i", 0.2666, 0.3625, 0.9117], ["Se", "2i", 0.4042, 0.2128, 0.5448], ["O", "2i", 0.0091, 0.1239, 0.1815], ["O", "2i", 0.026, 0.2949, 0.854], ["O", "2i", 0.135, 0.6979, 0.5973], ["O", "2i", 0.2697, 0.589, 0.9097], ["O", "2i", 0.328, 0.3612, 0.1139], ["O", "2i", 0.3352, 0.4229, 0.5731], ["O", "2i", 0.3573, 0.9443, 0.849], ["O", "2i", 0.3709, 0.7503, 0.3266], ["O", "2i", 0.4372, 0.187, 0.3566]], "relaxed_in": "r²SCAN+U (U = 2.4 eV on Ni)", "before_relaxation": {"source": "a calculated one from the Materials Project", "space_group": "P-1", "cell": {"a": 7.444, "b": 7.721, "c": 8.85, "alpha": 103.02, "beta": 105.49, "gamma": 95.39}, "sites": [["Sr", "2i", 0.1283, 0.4817, 0.3068], ["Sr", "2i", 0.2523, 0.9126, 0.1114], ["Ni", "2i", 0.4065, 0.6647, 0.748], ["Se", "2i", 0.1408, 0.916, 0.7062], ["Se", "2i", 0.2649, 0.3646, 0.9126], ["Se", "2i", 0.4054, 0.2127, 0.5451], ["O", "2i", 0.0071, 0.1224, 0.1799], ["O", "2i", 0.0243, 0.2993, 0.8521], ["O", "2i", 0.1361, 0.6964, 0.5989], ["O", "2i", 0.2734, 0.5925, 0.9125], ["O", "2i", 0.3248, 0.3603, 0.1147], ["O", "2i", 0.3343, 0.4223, 0.5749], ["O", "2i", 0.3591, 0.9433, 0.8509], ["O", "2i", 0.3695, 0.7501, 0.3278], ["O", "2i", 0.4343, 0.187, 0.3549]]}}, "notes_on_the_results": {"notes": ["Through its 8 O, Sr1 shares edges with 3 Sr, 2 Ni and 2 Se, and corners with 1 Sr, 1 Ni and 4 Se. Through its 8 O, Sr2 shares edges with 4 Sr, 2 Ni and 1 Se, and corners with 1 Sr and 6 Se. Through its 6 O, Ni shares edges with 4 Sr and 1 Se, and corners with 1 Sr and 4 Se. Through its 3 O, Se1 shares edges with 2 Sr and 1 Ni, and corners with 3 Sr. Through its 3 O, Se2 shares an edge with 1 Sr, and corners with 3 Sr and 2 Ni. Through its 3 O, Se3 shares corners with 4 Sr and 2 Ni.", "The relaxed crystal is itself among the listed phases, one from the Materials Project, and the Materials Project or the COD lists a sample in its space group.", "Occupations of the d shells' natural orbitals, out of 1 for each spin, with U = 2.4 eV on Ni: Ni, majority 1.00 × 3, 0.99 × 2 and minority 1.00 × 3, 0.14, 0.12."]}, "run_times": {"relaxation_and_ground_state": ["The learned potential PET-OMat, first guess at the structure, which DFT may not use (30 atoms): 10 s on 4 vCPUs (AMD EPYC).", "r²SCAN+U single point, 27 runs: from 10 s (30 atoms, 36 k-points, light settings) to 78 s (60 atoms, 60 k-points, spin-polarised) on 16 vCPUs, summing to 11 min.", "r²SCAN+U relaxation (30 atoms, 3×3×3 k-mesh, spin-polarised, 7 steps): 40 s on 16 vCPUs (AMD EPYC).", "r²SCAN+U single point with band energies, 2 runs (60 atoms, 60 k-points, spin-polarised): 2.7 min (bands at 37 k-points) and 3.6 min (bands at 70 k-points) on 16 vCPUs (AMD EPYC).", "Together these used 4.8 vCPU-hours."]}}